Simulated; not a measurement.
{"formula": "Gd2Ni12P7", "space_group": "P-6", "property": "Mössbauer parameters", "of": {"nucleus": "155Gd"}, "method": {"name": "r²SCAN", "program": "dft", "known_error": "In our tests its isomer shifts missed 17 measured ones by 0.02 mm/s on average, of a range of 0.7."}, "notes": ["The parameters are for atoms at rest. Velocities are for the γ ray of 86.5 keV. The coupling is eQVzz, for the ground level's tabulated quadrupole moment Q of +1270 mb (Stone, IAEA, INDC(NDS)-0833, 2021). A site's number counts its element's sites in the structure's order.", "The isomer shift is against a source in SmPd₃, from the density at the nucleus by a straight line that is fitted to the measured shifts of 17 sites. Thirteen of those sites are in closely related silicides, and none is in an oxide. In our tests on three metals, Vzz was 0.4 to 1.6 times the measured one.", "Spin–orbit coupling is left out, which can move the gradients at and beside Gd. In our tests it moved some heavy elements' by next to nothing, and Bi's in Bi₂Se₃ by over half.", "The gradients are those of the magnetic state, whose order, uneven filling of the orbitals or slight distortion can give a site a gradient or an asymmetry that the structure's symmetry forbids.", "The remaining notes are on the crystal's structure and ground state.", "r²SCAN can choose the wrong magnetic order in a metal."], "structure": {"cell": {"a": 8.992, "c": 3.686}, "sites": [["Gd", "1a", 0, 0, 0], ["Gd", "1d", "1/3", "2/3", 0.5], ["Ni", "3j", 0.099, 0.394, 0], ["Ni", "3j", 0.3935, 0.2108, 0], ["Ni", "3k", 0.0469, 0.7626, 0.5], ["Ni", "3k", 0.5476, 0.1211, 0.5], ["P", "1e", "2/3", "1/3", 0], ["P", "3j", 0.0727, 0.6298, 0], ["P", "3k", 0.2647, 0.0381, 0.5]], "relaxed_in": "r²SCAN", "starting_structure": "a calculated one from the Open Quantum Materials Database"}, "values": {"sites": {"Gd1": {"isomer_shift_mm_per_s": 0.58, "quadrupole_coupling_mm_per_s": -0.82, "Vzz_1e21_V_per_m2": -1.85, "asymmetry": 0, "Vzz_axis": "along c"}, "Gd2": {"isomer_shift_mm_per_s": 0.54, "quadrupole_coupling_mm_per_s": -1.45, "Vzz_1e21_V_per_m2": -3.3, "asymmetry": 0, "Vzz_axis": "along c"}}, "mean_isomer_shift_mm_per_s": 0.56}, "ground_state": {"method": "r²SCAN", "program": "dft", "energy_above_hull_meV_per_atom": 0, "magnetic_order": "ferrimagnetic", "kind_of_order_is_decided_in_this_method": false}, "notes_on_the_results": {"notes": ["No hyperfine field is given, since in our tests at Eu and Gd its contact part was 3 to 8 times the whole measured field.", "The remaining notes are on the crystal's structure and ground state.", "Its opposed Gd moments are equal, as in an antiferromagnet, and it counts as ferrimagnetic only because no symmetry relates their sites."]}, "run_times": {"this_property": ["r²SCAN single point with electric field gradients, with its SCF unconverged, 2 runs (21 atoms, spin-polarised): 7.6 min (504 k-points) and 8.7 min (833 k-points) on 16 vCPUs (AMD EPYC).", "r²SCAN single point with electric field gradients, 2 runs (21 atoms, spin-polarised): 3.5 min (504 k-points) and 4.5 min (833 k-points) on 16 vCPUs (AMD EPYC).", "Together these used 6.5 vCPU-hours."]}}